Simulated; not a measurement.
{"formula": "CsLiNbCl6", "space_group": "P-31c", "property": "electric field gradients and quadrupole couplings", "method": {"name": "r²SCAN+rVV10", "program": "dft", "known_error": "In our tests on 74 crystals, none a known magnet or with a U, 83 quadrupole couplings lay typically 10% from the measured ones, but small ones can be far off, and in four salts with nearly degenerate d orbitals Fe's Mössbauer splittings were mostly 1.6 to 3 times too large."}, "notes": ["The gradients are for atoms at rest. Vzz is the tensor's principal value of largest size. A coupling is the size of eQVzz/h, for the isotope's tabulated quadrupole moment Q (Stone, IAEA, INDC(NDS)-0833, 2021).", "The gradients are those of the magnetic state, whose order, uneven filling of the orbitals or slight distortion can give a site a gradient or an asymmetry that the structure's symmetry forbids. Where it makes a site's atoms differ, the largest is given. An NQR line leaves out the hyperfine field of that order, which would split it.", "The remaining notes are on the crystal's structure and ground state.", "Without a U, the gap in r²SCAN+rVV10 of a compound with moments on an open d shell can be several times too narrow.", "r²SCAN+rVV10 can choose the wrong magnetic order, or give one to a crystal that really has none."], "caution": "The crystal's structure or ground state is in some doubt; see the notes after the results.", "structure": {"cell": {"a": 6.463, "c": 15.332}, "sites": [["Cs", "2b", 0, 0, 0], ["Li", "2c", "1/3", "2/3", 0.25], ["Nb", "2d", "2/3", "1/3", 0.25], ["Cl", "12i", 0.0116, 0.3771, 0.659]], "relaxed_in": "r²SCAN+rVV10", "starting_structure": "a calculated one from the Alexandria database"}, "values": {"sites": {"Cs": {"Vzz_1e21_V_per_m2": -6.42, "asymmetry": 0.0, "isotope": "133Cs", "quadrupole_coupling_size_MHz": 0.533, "highest_NQR_line_MHz": 0.114}, "Li": {"Vzz_1e21_V_per_m2": 0.0}, "Nb": {"Vzz_1e21_V_per_m2": -16.4, "asymmetry": 0.0, "isotope": "93Nb", "quadrupole_coupling_size_MHz": 127, "highest_NQR_line_MHz": 21.1}, "Cl": {"Vzz_1e21_V_per_m2": 8.0, "asymmetry": 0.37, "Vzz_axis": "towards a neighbouring Nb", "isotope": "35Cl", "quadrupole_coupling_size_MHz": 15.8, "highest_NQR_line_MHz": 8.08}}}, "ground_state": {"method": "r²SCAN+rVV10", "program": "dft", "energy_above_hull_meV_per_atom": 68, "magnetic_order": "ferromagnetic", "kind_of_order_is_decided_in_this_method": false}, "notes_on_the_results": {"notes": ["By Löwdin's projections, Cl's p orbital along the axis of Vzz holds 1.71 electrons, and the two across it 1.87 each on average. These counts move charge from anions to cations, so they compare only between sites with like neighbours, and to about 0.03 electron. In our tests an imbalance of under 0.2 electron followed the gradient poorly.", "At Li, Vzz is under 0.005 in size, and is counted as zero.", "The remaining notes are on the crystal's structure and ground state.", "The magnetic order is undecided, since the lowest states are too close to rank with confidence."]}, "run_times": {"this_property": ["r²SCAN+rVV10 single point with electric field gradients (18 atoms, 108 k-points, spin-polarised): 26 s on 16 vCPUs (Intel Xeon).", "r²SCAN+rVV10 single point (18 atoms, 108 k-points, spin-polarised): 31 s on 16 vCPUs (Intel Xeon).", "Together these used 15 vCPU-minutes."]}}